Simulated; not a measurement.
{"formula": "ErMoO4F", "space_group": "P2_1/c", "property": "lattice thermal conductivity", "of": {"temperature_K": 300}, "method": {"name": "the phonons' Boltzmann equation with three-phonon, four-phonon and isotope scattering, and wave-like tunnelling between branches, on forces from r²SCAN", "program": "Our DFT code, phono3py 4.13 and FourPhonon 1.3, with our own scripts for the force constants", "known_error": "In our test of r²SCAN near 300 K on 44 crystals that are bonded in three dimensions, it lay typically 13% above single crystals' measured values and 50% above polycrystals', and one in ten was off by a factor of 2."}, "notes": ["The crystal is taken as perfectly ordered, and any mixing of its elements on one kind of site, as in a solid solution, would usually lower the conductivity, and greatly if their masses differ widely.", "The conductivity is a mean over directions, for the perfect lattice as it is at 0 K, whether or not that survives to this temperature.", "The force constants were fitted to the forces in 70 randomly displaced supercells, with Born charges found by perturbation theory in our DFT code with r²SCAN.", "The strongest bonds set the cubic forces' share, which says little of a loosely held atom.", "The carriers' medians are weighted by the heat that each mode carries, and that of the free path needn't be the product of the other two. These medians follow whichever modes still carry the heat, so more scattering can raise them.", "Branches are counted from the lowest at each wavevector.", "The phonons' mesh has 189 wavevectors, and a listed mode's share of the heat is that of all its equivalent wavevectors together. The modes nearest Γ also stand for the longer waves that the mesh misses, so their shares, and those of the lowest frequencies, depend on the mesh.", "Tunnelling between branches is in the conductivity, and is left out of the shares of the heat and of the medians.", "The 4f levels of Er, which scatter phonons and hold heat in a real crystal, are left out.", "Wavevectors q are in the reciprocal axes of the conventional cell.", "Our tests of these vibrations against measurement had no crystal with a partly filled 4f shell in the core.", "The remaining notes are on the crystal's structure and ground state.", "Er is calculated as trivalent, with its 4f electrons held in the core, so their moment and levels are left out. Its PAW file is pslibrary's, regenerated with an added f projector that was set by agreement with VASP.", "The gap in r²SCAN is usually too narrow, but the 4f levels that are left out, above all Pr's and Tb's, can really lie inside a wide gap, and make the real one narrower still."], "structure": {"cell": {"a": 5.161, "b": 12.183, "c": 6.587, "beta": 113.22}, "sites": [["Er", "4e", 0.1388, 0.0506, 0.3006], ["Mo", "4e", 0.4221, 0.1437, 0.871], ["O", "4e", 0.1905, 0.0651, 0.9625], ["O", "4e", 0.2602, 0.6536, 0.4039], ["O", "4e", 0.3081, 0.2219, 0.2945], ["O", "4e", 0.4976, 0.069, 0.6628], ["F", "4e", 0.0427, 0.5984, 0.9623]], "relaxed_in": "r²SCAN", "starting_structure": "a calculated one from the Materials Project"}, "values": {"conductivity_W_per_m_K": 2.7, "conductivity_by_axis_W_per_m_K": {"a": 2.8, "b": 2.4, "c": 3.0}, "principal_conductivities_W_per_m_K": [2.4, 2.7, 3.1], "isotopically_pure_conductivity_W_per_m_K": 2.7, "conductivity_in_100_nm_grains_W_per_m_K": 2.0, "conductivity_by_axis_within_one_100_nm_grain_W_per_m_K": {"a": 2.1, "b": 1.7, "c": 2.3}, "frequency_below_which_heat_is_carried_in_100_nm_grains_cm-1": {"50%": 56, "90%": 338}, "percent_of_heat_by_the_lowest_three_branches_in_100_nm_grains": 53, "lattice_thermal_diffusivity_mm2_per_s": 1.2, "isochoric_heat_capacity_MJ_per_m3_K": 2.33, "heat_carriers": {"median_free_path_nm": 27, "median_speed_km_per_s": 2.4, "median_lifetime_ps": 9.8, "percent_of_heat_capacity_that_carries_half_the_heat": 0.61}, "frequency_below_which_heat_is_carried_cm-1": {"50%": 44, "90%": 218}, "percent_of_heat_by_frequency_cm-1": {"0 to 100": 81, "100 to 200": 8, "200 to 300": 2, "300 to 400": 2, "400 to 500": 1, "500 to 600": 0, "600 to 700": 0, "700 to 800": 3, "over 800": 3}, "percent_of_heat_by_branch": {"1": 25, "2": 23, "3": 15, "4": 9, "5": 8, "6": 1, "7 to 84": 20}, "modes_that_carry_the_most_heat": [{"branch": 1, "at": "q = (0, 1/3, 0)", "equivalent_wavevectors": 2, "frequency_cm-1": 21, "speed_km_per_s": 2.3, "lifetime_ps": 65, "percent_of_heat": 3.9}, {"branch": 3, "at": "q = (1/9, 0, 0)", "equivalent_wavevectors": 2, "frequency_cm-1": 39, "speed_km_per_s": 4.8, "lifetime_ps": 19, "percent_of_heat": 3.5}, {"branch": 3, "at": "q = (0, 0, 1/7)", "equivalent_wavevectors": 2, "frequency_cm-1": 40, "speed_km_per_s": 5.0, "lifetime_ps": 16, "percent_of_heat": 3.2}, {"branch": 1, "at": "q = (1/9, 0, −1/7)", "equivalent_wavevectors": 2, "frequency_cm-1": 23, "speed_km_per_s": 2.6, "lifetime_ps": 55, "percent_of_heat": 3.1}, {"branch": 3, "at": "q = (1/9, 0, −1/7)", "equivalent_wavevectors": 2, "frequency_cm-1": 45, "speed_km_per_s": 4.8, "lifetime_ps": 14, "percent_of_heat": 2.7}, {"branch": 1, "at": "q = (0, 0, 1/7)", "equivalent_wavevectors": 2, "frequency_cm-1": 20, "speed_km_per_s": 2.6, "lifetime_ps": 44, "percent_of_heat": 2.4}, {"branch": 2, "at": "q = (1/9, 1/3, 0)", "equivalent_wavevectors": 4, "frequency_cm-1": 30, "speed_km_per_s": 2.4, "lifetime_ps": 24, "percent_of_heat": 2.3}, {"branch": 5, "at": "q = (0, 1/3, 1/7)", "equivalent_wavevectors": 4, "frequency_cm-1": 56, "speed_km_per_s": 4.0, "lifetime_ps": 8.5, "percent_of_heat": 2.3}], "heat_capacity_weighted_anharmonic_linewidth_percent_of_frequency": 2.8, "cubic_forces_at_classical_thermal_displacements_percent_of_harmonic": 14, "four_phonon_percent_of_heat_carrying_phonons_scattering": 14, "tunnelling_percent_of_conductivity": 13}, "ground_state": {"method": "r²SCAN", "program": "our DFT code", "energy_above_hull_meV_per_atom": 0, "magnetic_order_without_4f_moments": "none"}, "notes_on_the_results": {"notes": ["The direction of the lowest principal value lies along b.", "The conductivity would be 16% higher without four-phonon scattering, and unchanged in the relaxation-time approximation.", "Our own correction for the longest sound waves, which phono3py's mesh samples poorly, gives 16% of the conductivity.", "The grains' walls are taken to scatter every phonon. The conductivity in grains includes 0.36 W/(m K) of tunnelling, which was calculated again with the walls' scattering added to the modes' widths. The values by axis within one grain include tunnelling.", "Tunnelling isn't calculated again for the mean values without four-phonon scattering and with one isotope of each element, but is held at 0.36 W/(m K).", "By the fitted force constants, the lowest optical mode at Γ is 49 cm⁻¹, with 55% of its kinetic energy on Er, 25% on Mo and 14% on O; and the lowest mode of the waves that double the cell, at q = (0, 1/2, 0), is 31 cm⁻¹, moving the atoms mostly along c, with 50% of its kinetic energy on Er, 27% on Mo and 17% on O. Under 40 cm⁻¹ the fit can be off by tens of cm⁻¹, and can hide a weak instability. A mode can be low because its atoms are heavy, so these shares needn't show which atom is held most loosely.", "A separate calculation of its harmonic spectrum, by frozen waves, found no imaginary mode at its own wavevectors."]}, "run_times": {"this_property": ["Drawing of randomly displaced supercells: 2 s on 4 vCPUs (Intel Xeon).", "Our DFT code, r²SCAN single point, 72 runs: from 9 s (140 atoms, 1 k-point) to 45 s (140 atoms, 6 k-points) on 16 vCPUs (AMD EPYC), summing to 19 min.", "Our DFT code, r²SCAN single point, 2 runs (84 atoms, 2 k-points): 18 to 20 s each on 4 vCPUs (AMD EPYC).", "Our DFT code, r²SCAN DFPT permittivity and Born charges with their ground state (28 atoms, 24 k-points): 2.5 min on 16 vCPUs (AMD EPYC).", "phono3py and FourPhonon, phonon Boltzmann transport with three-phonon scattering and randomly sampled four-phonon processes, after a fit of force constants to given forces (28 atoms, 189 three-phonon q-points): 8.0 min on 16 vCPUs (AMD EPYC).", "Together these used 7.8 vCPU-hours."]}}